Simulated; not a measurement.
{"formula": "SnCl2", "space_group": "Pnma", "property": "the gap in a hybrid whose share of exact exchange follows the crystal's screening", "method": {"name": "a dielectric-dependent hybrid, starting from the crystal as relaxed in r²SCAN+rVV10", "program": "dft", "run_in": "DD-r²SCANH with spin–orbit coupling", "in_general": "DD-r²SCANH is r²SCAN with a share 1/ε∞ of exact exchange at every range. Elements beyond Ni bring spin–orbit coupling, except beside some lanthanides. Zero-point motion, narrowing wide gaps by up to 1 eV, is omitted. Allowing for both, over 39 solids (Riemelmoser et al., 2026, Nat. Commun. 17, 8323) its mean error was 0.1 eV for gaps under 4.5 eV and 0.4 above. HSE06 rivals it only below 2 eV. The DFT code gives the permittivity and the levels, and our own scripts find the band edges among them.", "caveats": ["This hybrid has no fitted number, but its authors chose r²SCAN as its base by agreement with measured band gaps, and this crystal may have been among those compared."]}, "values": {"band_gap_by_DD-r²SCANH_in_eV": 4.56, "excess_of_the_least_direct_gap_over_the_band_gap_by_DD-r²SCANH_in_eV": 0.25, "electronic_permittivity_by_r²SCAN": 4.73}, "structure": {"cell": {"a": 7.828, "b": 4.315, "c": 9.305}, "sites": [["Sn", "4c", 0.2306, 0.25, 0.0708], ["Cl", "4c", 0.0226, 0.25, 0.848], ["Cl", "4c", 0.143, 0.25, 0.4222]], "relaxed_in": "r²SCAN+rVV10", "starting_structure": "a measured one from the Crystallography Open Database"}, "notes_on_the_results": {"notes": ["The DFT code calculated the crystal as relaxed in r²SCAN+rVV10, with no atom moved, in the dielectric-dependent hybrid DD-r²SCANH, which here is r²SCAN with 21.1% exact exchange at every range.", "That share is the inverse of the electronic permittivity, which by perturbation theory in r²SCAN is 4.73, the mean of the principal values 4.26, 4.80 and 5.13.", "Band gap in DD-r²SCANH, with spin–orbit coupling: 4.56 eV, indirect, from a point near k = (0, 0.33, 0) to a point near k = (0.41, 0, 0.43). The least direct gap is 4.82 eV, at a point near k = (0.43, 0, 0.22). Without the coupling the band gap is 4.62 eV. Here k is in the reciprocal axes of the conventional cell."]}, "run_times": {"this_calculation": ["r²SCAN DFPT permittivity and Born charges with their ground state (12 atoms, 36 k-points, 96-point k-mesh for the field's response in a reduced basis): 50 s on 16 vCPUs (AMD EPYC).", "r²SCAN-based global hybrid single point with band energies (12 atoms, 20 k-points, bands at 6 k-points): 68 s on 16 vCPUs (AMD EPYC).", "r²SCAN+SOC single point with band energies (12 atoms, 24 k-points, with a search for the band edges over many further k-points): 3.1 min on 16 vCPUs (AMD EPYC).", "r²SCAN-based global hybrid+SOC single point with band energies (12 atoms, 20 k-points, bands at 4 k-points): 32 min on 16 vCPUs (Intel Xeon).", "Together these used 9.8 vCPU-hours."]}}